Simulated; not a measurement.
{"formula": "Li3Ce2MnS6", "space_group": "C2/m", "property": "electric field gradients and quadrupole couplings", "method": {"name": "r²SCAN", "program": "dft", "known_error": "In our tests on 74 crystals, none a known magnet or with a U, 83 quadrupole couplings lay typically 10% from the measured ones, but small ones can be far off, and in four salts with nearly degenerate d orbitals Fe's Mössbauer splittings were mostly 1.6 to 3 times too large."}, "notes": ["The gradients are for atoms at rest. Vzz is the tensor's principal value of largest size. A coupling is the size of eQVzz/h, for the isotope's tabulated quadrupole moment Q (Stone, IAEA, INDC(NDS)-0833, 2021). A site's number counts its element's sites in the structure's order.", "Spin–orbit coupling is left out, which can move the gradients at and beside Ce. In our tests it moved some heavy elements' by next to nothing, and Bi's in Bi₂Se₃ by over half.", "The gradients are those of the magnetic state, whose order, uneven filling of the orbitals or slight distortion can give a site a gradient or an asymmetry that the structure's symmetry forbids. Where it makes a site's atoms differ, the largest is given. An NQR line leaves out the hyperfine field of that order, which would split it.", "The remaining notes are on the crystal's structure and ground state.", "r²SCAN leaves the 4f electron of trivalent Ce at the Fermi level, which can make an insulator a metal. A partly filled 4f shell has several states in r²SCAN, and a calculation can end in one that is up to 0.1 eV per atom above the lowest.", "Without a U, r²SCAN can turn an insulating sulfide or selenide with moments into a metal, as r²SCAN did GaV₄S₈ in our tests, though most such metals had no gap in HSE06 either.", "r²SCAN can give a metal moments that are too large, or that the real one lacks, and can choose the wrong order."], "caution": "Some of these results are doubtful; see the notes after them.", "structure": {"cell": {"a": 6.769, "b": 11.734, "c": 6.546, "beta": 109.82}, "sites": [["Li", "2a", 0, 0, 0], ["Li", "4g", 0, 0.3434, 0], ["Ce", "4h", 0, 0.1676, 0.5], ["Mn", "2d", 0, 0.5, 0.5], ["S", "4i", 0.2605, 0, 0.7479], ["S", "8j", 0.2425, 0.3401, 0.7497]], "relaxed_in": "r²SCAN", "starting_structure": "a calculated one from the Alexandria database"}, "values": {"sites": {"Li1": {"Vzz_1e21_V_per_m2": 0.04}, "Li2": {"Vzz_1e21_V_per_m2": -0.02}, "Ce": {"Vzz_1e21_V_per_m2": null}, "Mn": {"Vzz_1e21_V_per_m2": 0.53, "asymmetry": 0.07, "Vzz_axis": "at 53° to its shortest bond (to S)", "isotope": "55Mn", "quadrupole_coupling_size_MHz": 4.26, "highest_NQR_line_MHz": 1.28}, "S1": {"Vzz_1e21_V_per_m2": 2.73, "asymmetry": 0.19, "isotope": "33S", "quadrupole_coupling_size_MHz": 4.58, "highest_NQR_line_MHz": 2.31}, "S2": {"Vzz_1e21_V_per_m2": 2.86, "asymmetry": 0.24, "isotope": "33S", "quadrupole_coupling_size_MHz": 4.8, "highest_NQR_line_MHz": 2.42}}}, "ground_state": {"method": "r²SCAN", "program": "dft", "energy_above_hull_meV_per_atom": 36, "magnetic_order": "ferromagnetic", "kind_of_order_is_decided_in_this_method": false}, "notes_on_the_results": {"notes": ["In 10²¹ V/m², Vzz comes out as +3.88 (asymmetry 0.05) at Ce. That isn't given as a value, since the f shell may be partly filled, and this calculation can't be relied on for which of its orbitals are filled.", "By Löwdin's projections, Mn's d orbitals hold 5.31 electrons, and dxy + dx²−y² − (dxz + dyz)/2 − dz² is +0.02, with z along the axis of Vzz. These counts move charge from anions to cations, so they compare only between sites with like neighbours, and to about 0.03 electron. A positive imbalance makes Vzz more positive, but uneven p orbitals, which aren't counted, often outweigh it.", "At Li1, Li2, S1 and S2, a coarser mesh of k-points may change the gradient by up to a quarter, or by 0.04 × 10²¹ V/m² where it is small.", "At Li1 the asymmetry comes out as 0.17, and 7Li's coupling and highest NQR line as 0.036 and 0.018 MHz. Only Vzz is given as a value, and it shows only that the gradient is near zero, since in a metal so small a one may be mostly the k-mesh's noise.", "At Li2 the asymmetry comes out as 0.51, and 7Li's coupling and highest NQR line as 0.024 and 0.013 MHz. Only Vzz is given as a value, and it shows only that the gradient is near zero, since in a metal so small a one may be mostly the k-mesh's noise.", "The remaining notes are on the crystal's structure and ground state.", "The magnetic order is undecided, since an order that lay near or below parallel spins in rougher runs has no final run on this structure.", "The ground state's Fermi level lies less than 0.1 eV above a gap of about 0.4 eV, with 1 electron between them for every 12 atoms, and less than 0.1 eV below a gap of about 0.6 eV, with 1 hole between them for every 12 atoms."]}, "run_times": {"this_property": ["r²SCAN single point with electric field gradients, 2 runs (24 atoms, spin-polarised): 6.7 min (210 k-points) and 16 min (432 k-points) on 16 vCPUs (Intel Xeon).", "r²SCAN single point (24 atoms, 180 k-points, spin-polarised): 4.8 min on 16 vCPUs (Intel Xeon).", "Together these used 7.3 vCPU-hours."]}}